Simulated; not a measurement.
{"molecule": "MoO2Cl2(py)", "what": "How dichlorodioxo(pyridine)molybdenum ionises, takes up an electron and breaks into ions, in the gas", "formula": "C5H5Cl2MoNO2", "ligands": {"py": "pyridine"}, "about": "Each species is calculated as one molecule in vacuum, in its lowest form found. Molecules are chosen to fill series, and some have never been made.", "series": ["The ions of MoO2Cl2L (L neutral), in the gas", "Ions by the loss of O from MoO2Cl2L (L neutral), in the gas", "Ions by the loss of Cl from MoO2Cl2L (L neutral), in the gas", "Ions by the loss of L from MoO2Cl2L (L neutral), in the gas"], "method": {"program": "PySCF 2.15.1, with density fitting. Our own code converges most of its orbitals, by direct minimisation, moves the atoms, and does some of its sums in a faster order.", "structures": "Relaxed in ωB97X-D3(BJ) and def2-TZVP (def2-SVP on C and H past 12 atoms), with core potentials beyond Kr, and with diffuse s and p functions for an anion. Differences of its forces gave the harmonic vibrations. Hirshfeld's charges and spins rest on spherical, spin-restricted Hartree–Fock atoms in their ground configurations, with fractional fillings.", "search": "A neutral's shapes, conformers and spins were searched with the learned potential OrbMol-v2, and then with DFT. Each ion was relaxed in its likely spins, first in def2-SVP, from the neutral's structure, from forms that the potential proposed and, with up to 8 atoms, from stretched and bent ones. It's the lowest form that any start reached, even if its bonds changed. Other isomers weren't searched for, and may lie lower. For MoO2Cl2(py)⁺ and MoO2Cl2(py)⁻, a low form with other bonds that the search had passed over was then tried in ωB97M-V. Whatever its spin, such a further form is given only if, with the shared terms, it's over 0.05 eV below the first in ωB97M-V, and below it in another functional too.", "energies": "Differences of single points on those structures, with all electrons and scalar relativity (X2C), in x2c-TZVPPall with diffuse s, p and d functions (on H, x2c-TZVPall with a diffuse s). Each electronic state is the lowest found in ωB97X-D3(BJ), and the other methods start from it. Open shells are unrestricted, and so is a singlet where that was found to lower it. The main method is ωB97M-V, whose VV10 term is added after convergence, and B2GP-PLYP is a double hybrid. Each species has the spin that is lowest in ωB97M-V, unless all three other functionals put another lower. PBE0, and r²SCAN more so, tend to spread a hole or an extra electron too widely, which makes such ions too stable. An anion counts only if it holds its electron, in ωB97M-V and at its own structure, since the energy of one that doesn't depends on the basis.", "shared_terms": "Every method's value includes the same spin–orbit shift, from two-component X2C with Boettger's screening, in a split-valence basis, with 30% exact and 70% non-collinear Slater exchange, whose spin part is scaled where a transition metal's spin would otherwise change. In tests that scaling itself lowered a state by up to 0.14 eV (2% of an ionisation energy), and which states had it isn't recorded. The shift can also miss much of a degenerate level's lowering, which matters most in small radicals of heavy metals. Adiabatic values and thresholds are for 0 K, with the same unscaled zero-point energies. Vertical ones have none. An affinity is positive where the anion lies below the neutral.", "neutrals_whose_search_was_refined_in_PBE0-D3(BJ)_in_dft": ["MoO2Cl2(py)", "MoO2Cl2", "pyridine"]}, "checks_against_measurements": ["On 24 measured vertical ionisation energies of transition metals' compounds (d⁰ and d¹⁰ halides and oxides, metallocenes and two carbonyls), ωB97M-V is off by a mean of 0.22 eV (2.3%), which passes the limit of 5% that was set beforehand, as do its trends. It had no case like this one, so this counts as unchecked.", "On 23 measured adiabatic ionisation energies of transition metals' compounds (small oxides, carbonyls, Cp compounds and three monofluorides), ωB97M-V is off by a mean of 0.22 eV (2.9%), which passes the limit of 5% that was set beforehand, as do its trends. It had no case like this one, so this counts as unchecked.", "On 36 measured adiabatic electron affinities of transition metals' compounds (mostly oxides and carbonyls, with only two halides), ωB97M-V is off by a mean of 0.20 eV (9.8%), which passes the limit of 12% that was set beforehand, as do its trends. It had no case like this one, so this counts as unchecked.", "On 14 measured vertical detachment energies (two thirds of them of metal halides' closed-shell anions), ωB97M-V is off by a mean of 0.13 eV (2.7%), but that is too few to judge. It gave no value for 1 more. Its mean signed error is -2.0%, and its largest is 0.22 eV. Its differences between related molecules are 17% off, and 5 of the 5 that are clearly not zero have the right sign. The other methods' mean errors are PBE0-D3(BJ) 11.1% on 14, r²SCAN-D4 15.0% on 14, B2GP-PLYP-D3(BJ) 5.4% on 14, CCSD(T) 1.2% on 14.", "On 16 measured thresholds of dissociative ionisation (of halomethanes, three hydrides and three carbonyls), ωB97M-V is off by a mean of 0.25 eV (2.1%), which passes the limit of 3% that was set beforehand, as do its trends. It had no case like this one, so this counts as unchecked.", "Vertical affinities and the other thresholds have no check of their own."], "check_of_the_search": "120 of these molecules, of up to 25 atoms, were drawn at random and calculated again from other starts, with twice the search. Of 63 main-group ones, 59 kept their ionisation energies and adiabatic affinity within 0.05 eV (about 0.5% of an ionisation energy), and in 1 a value changed by over 0.2 eV or only one search found the ion. Of 57 with a transition metal, 54 kept their ionisation energies and adiabatic affinity within 0.05 eV (about 0.5% of an ionisation energy), and in none a value changed by over 0.2 eV or only one search found the ion.", "check_in_a_second_code": "Psi4 1.11 repeated ωB97M-V's single points for 56 small molecules drawn at random, from its own first guess and with no search for the electronic state. Of 99 adiabatic ionisation energies and affinities, 88 agree within 0.02 eV (about 0.2% of an ionisation energy, or 1% of an affinity), and 9 differ by over 0.1 eV. In 8 of those Psi4's total energies are the higher, as they would be if it stopped in a higher state. The median difference is 0.3 meV. ", "doubts": ["Some of these results are doubtful; see the notes after them."], "ionisation": {"vertical_ionisation_energy": {"eV": {"ωB97M-V": 10.41, "PBE0-D3(BJ)": 10.01, "r²SCAN-D4": 9.74, "B2GP-PLYP-D3(BJ)": 10.18}, "agreement": "They agree on its sign, and span 0.67 eV (6% of ωB97M-V's).", "of_which_eV": {"spin–orbit": -0.01}}, "adiabatic_ionisation_energy": {"the_ion_is": "rearranged", "eV": {"ωB97M-V": 9.16, "PBE0-D3(BJ)": 9.09, "r²SCAN-D4": 9.35, "B2GP-PLYP-D3(BJ)": 9.74}, "agreement": "They agree on its sign, and span 0.65 eV (7% of ωB97M-V's).", "of_which_eV": {"zero-point": 0.02, "spin–orbit": 0.0}}, "the_ion's_relaxation_from_the_neutral's_structure_in_ωB97M-V_eV": -1.27, "the_orbital_that_is_emptied_in_ωB97M-V": {"percent_on": {"Cl 3p": 89, "N 2p": 5}, "rms_radius_Å": 2.2, "without_that_electron_it_is_a": "doublet"}, "notes": ["MoO2Cl2(py)⁺ has 1 new O–N contact at a bonding distance (1.36 Å).", "A spectrum is unlikely to show the adiabatic value, since that form is so unlike the neutral, and a barrier may lie between them.", "In the search's def2-SVP, the lowest form with the neutral's bonds is a doublet 0.2 eV higher, which may not be a minimum."]}, "attachment": {"vertical_electron_affinity": {"eV": {"ωB97M-V": 1.75, "PBE0-D3(BJ)": 1.67, "r²SCAN-D4": 1.61, "B2GP-PLYP-D3(BJ)": 1.26}, "agreement": "They agree on its sign, and span 0.49 eV (28% of ωB97M-V's).", "of_which_eV": {"spin–orbit": 0.0}}, "adiabatic_electron_affinity": {"eV": {"ωB97M-V": 2.32, "PBE0-D3(BJ)": 2.16, "r²SCAN-D4": 2.09, "B2GP-PLYP-D3(BJ)": 1.9}, "agreement": "They agree on its sign, and span 0.42 eV (18% of ωB97M-V's).", "of_which_eV": {"zero-point": 0.05, "spin–orbit": 0.0}}, "anion's_vertical_detachment_energy": {"eV": {"ωB97M-V": 2.71, "PBE0-D3(BJ)": 2.54, "r²SCAN-D4": 2.34, "B2GP-PLYP-D3(BJ)": 2.1}, "agreement": "They agree on its sign, and span 0.61 eV (23% of ωB97M-V's).", "of_which_eV": {"spin–orbit": 0.0}}, "the_ion's_relaxation_from_the_neutral's_structure_in_ωB97M-V_eV": -0.52, "the_extra_electron's_orbital_in_the_relaxed_anion_in_ωB97M-V": {"percent_on": {"Mo 4d": 61, "O 2p": 19, "Cl 3p": 13, "beyond the free atoms' filled and partly filled shells": 5}, "rms_radius_Å": 1.6, "without_that_electron_it_is_a": "singlet"}}, "breaking": {"a_threshold_is": "The least energy that an electron has to bring, for two parts at rest in their lowest forms. An ion can appear later than that, since no barrier or rate of breaking is calculated, and attachment happens only at the molecule's resonances, which aren't calculated either. A negative threshold means that the step gives out energy. To break a bond into neutrals or an ion pair, an electron usually has to excite the molecule first, which can take several eV more than the energy given. Only the breaks that are listed were calculated, and another, such as one within a ligand or the loss of H2 or HX, may need less.", "breaks": [{"parts": [{"species": "MoOCl2(py)", "name": "dichlorooxo(pyridine)molybdenum", "spins": {"MoOCl2(py)": "triplet", "MoOCl2(py)⁺": "doublet", "MoOCl2(py)⁻": "doublet"}, "in_ωB97M-V_eV": {"adiabatic ionisation energy": 7.14, "adiabatic electron affinity": 1.49}}, {"species": "O", "name": "oxygen atom", "spins": {"O": "triplet", "O⁺": "quartet", "O⁻": "doublet"}, "in_ωB97M-V_eV": {"adiabatic ionisation energy": 13.79, "adiabatic electron affinity": 1.47}}], "thresholds": [{"bond dissociation energy at 0 K": "MoO2Cl2(py) → MoOCl2(py) + O", "eV": {"ωB97M-V": 5.2, "PBE0-D3(BJ)": 5.3, "r²SCAN-D4": 5.86, "B2GP-PLYP-D3(BJ)": 5.91}, "agreement": "They agree on its sign, and span 0.71 eV (14% of ωB97M-V's).", "of_which_eV": {"zero-point": -0.12, "spin–orbit": 0.0}}, {"dissociative ionisation": "e⁻ + MoO2Cl2(py) → MoOCl2(py)⁺ + O + 2 e⁻", "eV": {"ωB97M-V": 12.34, "PBE0-D3(BJ)": 12.29, "r²SCAN-D4": 12.69, "B2GP-PLYP-D3(BJ)": 12.75}, "agreement": "They agree on its sign, and span 0.46 eV (4% of ωB97M-V's).", "of_which_eV": {"zero-point": -0.1, "spin–orbit": 0.0}, "dissociation_energy_of_MoO2Cl2(py)⁺_into_these_in_ωB97M-V_eV": 3.19}, {"dissociative ionisation": "e⁻ + MoO2Cl2(py) → MoOCl2(py) + O⁺ + 2 e⁻", "eV": {"ωB97M-V": 18.99, "PBE0-D3(BJ)": 19.13, "r²SCAN-D4": 19.55, "B2GP-PLYP-D3(BJ)": 19.55}, "agreement": "They agree on its sign, and span 0.56 eV (3% of ωB97M-V's).", "of_which_eV": {"zero-point": -0.12, "spin–orbit": 0.0}, "dissociation_energy_of_MoO2Cl2(py)⁺_into_these_in_ωB97M-V_eV": 9.83}, {"dissociative attachment": "e⁻ + MoO2Cl2(py) → MoOCl2(py)⁻ + O", "eV": {"ωB97M-V": 3.71, "PBE0-D3(BJ)": 3.66, "r²SCAN-D4": 4.08, "B2GP-PLYP-D3(BJ)": 4.53}, "agreement": "They agree on its sign, and span 0.87 eV (23% of ωB97M-V's).", "of_which_eV": {"zero-point": -0.21, "spin–orbit": 0.0}, "dissociation_energy_of_MoO2Cl2(py)⁻_into_these_in_ωB97M-V_eV": 6.03}, {"dissociative attachment": "e⁻ + MoO2Cl2(py) → MoOCl2(py) + O⁻", "eV": {"ωB97M-V": 3.73, "PBE0-D3(BJ)": 3.94, "r²SCAN-D4": 4.37, "B2GP-PLYP-D3(BJ)": 4.53}, "agreement": "They agree on its sign, and span 0.80 eV (21% of ωB97M-V's).", "of_which_eV": {"zero-point": -0.12, "spin–orbit": 0.0}, "dissociation_energy_of_MoO2Cl2(py)⁻_into_these_in_ωB97M-V_eV": 6.05}, {"ion pair": "e⁻ + MoO2Cl2(py) → MoOCl2(py)⁺ + O⁻ + e⁻", "eV": {"ωB97M-V": 10.88, "PBE0-D3(BJ)": 10.92, "r²SCAN-D4": 11.2, "B2GP-PLYP-D3(BJ)": 11.37}, "agreement": "They agree on its sign, and span 0.49 eV (5% of ωB97M-V's).", "of_which_eV": {"zero-point": -0.1, "spin–orbit": 0.0}}]}, {"parts": [{"species": "MoO2Cl(py)", "name": "chlorodioxo(pyridine)molybdenum", "spins": {"MoO2Cl(py)": "doublet", "MoO2Cl(py)⁺": "singlet", "MoO2Cl(py)⁻": "singlet"}, "in_ωB97M-V_eV": {"adiabatic ionisation energy": 7.02, "adiabatic electron affinity": 1.58}}, {"species": "Cl", "name": "chlorine atom", "spins": {"Cl": "doublet", "Cl⁺": "triplet", "Cl⁻": "singlet"}, "in_ωB97M-V_eV": {"adiabatic ionisation energy": 12.99, "adiabatic electron affinity": 3.59}}], "thresholds": [{"bond dissociation energy at 0 K": "MoO2Cl2(py) → MoO2Cl(py) + Cl", "eV": {"ωB97M-V": 3.16, "PBE0-D3(BJ)": 3.25, "r²SCAN-D4": 3.45, "B2GP-PLYP-D3(BJ)": 3.52}, "agreement": "They agree on its sign, and span 0.36 eV (11% of ωB97M-V's).", "of_which_eV": {"zero-point": -0.06, "spin–orbit": -0.04}}, {"dissociative ionisation": "e⁻ + MoO2Cl2(py) → MoO2Cl(py)⁺ + Cl + 2 e⁻", "eV": {"ωB97M-V": 10.18, "PBE0-D3(BJ)": 10.14, "r²SCAN-D4": 10.23, "B2GP-PLYP-D3(BJ)": 10.13}, "agreement": "They agree on its sign, and span 0.10 eV (1% of ωB97M-V's).", "of_which_eV": {"zero-point": -0.04, "spin–orbit": -0.04}, "dissociation_energy_of_MoO2Cl2(py)⁺_into_these_in_ωB97M-V_eV": 1.02}, {"dissociative ionisation": "e⁻ + MoO2Cl2(py) → MoO2Cl(py) + Cl⁺ + 2 e⁻", "eV": {"ωB97M-V": 16.15, "PBE0-D3(BJ)": 16.22, "r²SCAN-D4": 16.48, "B2GP-PLYP-D3(BJ)": 16.41}, "agreement": "They agree on its sign, and span 0.33 eV (2% of ωB97M-V's).", "of_which_eV": {"zero-point": -0.06, "spin–orbit": -0.01}, "dissociation_energy_of_MoO2Cl2(py)⁺_into_these_in_ωB97M-V_eV": 6.99}, {"dissociative attachment": "e⁻ + MoO2Cl2(py) → MoO2Cl(py)⁻ + Cl", "eV": {"ωB97M-V": 1.58, "PBE0-D3(BJ)": 1.51, "r²SCAN-D4": 1.59, "B2GP-PLYP-D3(BJ)": 2.05}, "agreement": "They agree on its sign, and span 0.54 eV (34% of ωB97M-V's).", "of_which_eV": {"zero-point": -0.16, "spin–orbit": -0.04}, "dissociation_energy_of_MoO2Cl2(py)⁻_into_these_in_ωB97M-V_eV": 3.9}, {"dissociative attachment": "e⁻ + MoO2Cl2(py) → MoO2Cl(py) + Cl⁻", "eV": {"ωB97M-V": -0.42, "PBE0-D3(BJ)": -0.27, "r²SCAN-D4": -0.12, "B2GP-PLYP-D3(BJ)": 0.02}, "agreement": "They leave its sign open, as one is within 0.05 eV of zero, and span 0.44 eV (105% of ωB97M-V's).", "of_which_eV": {"zero-point": -0.06, "spin–orbit": 0.0}, "dissociation_energy_of_MoO2Cl2(py)⁻_into_these_in_ωB97M-V_eV": 1.9}, {"ion pair": "e⁻ + MoO2Cl2(py) → MoO2Cl(py)⁺ + Cl⁻ + e⁻", "eV": {"ωB97M-V": 6.6, "PBE0-D3(BJ)": 6.62, "r²SCAN-D4": 6.66, "B2GP-PLYP-D3(BJ)": 6.62}, "agreement": "They agree on its sign, and span 0.06 eV (1% of ωB97M-V's).", "of_which_eV": {"zero-point": -0.04, "spin–orbit": 0.0}}]}, {"parts": [{"species": "MoO2Cl2", "name": "dichlorodioxomolybdenum", "spins": {"MoO2Cl2": "singlet", "MoO2Cl2⁺": "doublet", "MoO2Cl2⁻": "doublet"}, "in_ωB97M-V_eV": {"adiabatic ionisation energy": 11.66, "adiabatic electron affinity": 2.79}}, {"species": "pyridine", "name": "pyridine", "spins": {"pyridine": "singlet", "pyridine⁺": "doublet"}, "in_ωB97M-V_eV": {"adiabatic ionisation energy": 9.12}, "notes": ["No form of pyridine⁻ was found that holds its electron and lies less than 1 eV above pyridine, in ωB97X-D3(BJ) and without zero-point energy."]}], "thresholds": [{"bond dissociation energy at 0 K": "MoO2Cl2(py) → MoO2Cl2 + pyridine", "eV": {"ωB97M-V": 0.78, "PBE0-D3(BJ)": 0.79, "r²SCAN-D4": 0.79, "B2GP-PLYP-D3(BJ)": 0.88}, "agreement": "They agree on its sign, and span 0.10 eV (13% of ωB97M-V's).", "of_which_eV": {"zero-point": -0.07, "spin–orbit": 0.0}}, {"dissociative ionisation": "e⁻ + MoO2Cl2(py) → MoO2Cl2⁺ + pyridine + 2 e⁻", "eV": {"ωB97M-V": 12.44, "PBE0-D3(BJ)": 12.26, "r²SCAN-D4": 12.16, "B2GP-PLYP-D3(BJ)": 12.84}, "agreement": "They agree on its sign, and span 0.68 eV (5% of ωB97M-V's).", "of_which_eV": {"zero-point": -0.1, "spin–orbit": 0.0}, "dissociation_energy_of_MoO2Cl2(py)⁺_into_these_in_ωB97M-V_eV": 3.28}, {"dissociative ionisation": "e⁻ + MoO2Cl2(py) → MoO2Cl2 + pyridine⁺ + 2 e⁻", "eV": {"ωB97M-V": 9.9, "PBE0-D3(BJ)": 9.73, "r²SCAN-D4": 9.6, "B2GP-PLYP-D3(BJ)": 10.01}, "agreement": "They agree on its sign, and span 0.41 eV (4% of ωB97M-V's).", "of_which_eV": {"zero-point": -0.13, "spin–orbit": 0.0}, "dissociation_energy_of_MoO2Cl2(py)⁺_into_these_in_ωB97M-V_eV": 0.74}, {"dissociative attachment": "e⁻ + MoO2Cl2(py) → MoO2Cl2⁻ + pyridine", "eV": {"ωB97M-V": -2.01, "PBE0-D3(BJ)": -1.81, "r²SCAN-D4": -1.62, "B2GP-PLYP-D3(BJ)": -1.49}, "agreement": "They agree on its sign, and span 0.52 eV (26% of ωB97M-V's).", "of_which_eV": {"zero-point": -0.11, "spin–orbit": 0.0}, "dissociation_energy_of_MoO2Cl2(py)⁻_into_these_in_ωB97M-V_eV": 0.31}, {"ion pair": "e⁻ + MoO2Cl2(py) → MoO2Cl2⁻ + pyridine⁺ + e⁻", "eV": {"ωB97M-V": 7.11, "PBE0-D3(BJ)": 7.13, "r²SCAN-D4": 7.2, "B2GP-PLYP-D3(BJ)": 7.63}, "agreement": "They agree on its sign, and span 0.52 eV (7% of ωB97M-V's).", "of_which_eV": {"zero-point": -0.16, "spin–orbit": 0.0}}]}], "notes": ["In ωB97M-V the lowest dissociative ionisation here is e⁻ + MoO2Cl2(py) → MoO2Cl2 + pyridine⁺ + 2 e⁻, at 9.90 eV. It's the lowest in the other methods too.", "In ωB97M-V the lowest dissociative attachment here is e⁻ + MoO2Cl2(py) → MoO2Cl2⁻ + pyridine, at -2.01 eV. It's the lowest in the other methods too."]}, "structures": [{"species": "MoO2Cl2(py)", "spin": "singlet", "in_ωB97X-D3(BJ)": {"parts": [{"part": "Mo", "count": 1, "Hirshfeld_charge_e": 0.84}, {"part": "O", "count": 2, "distances_Å": {"Mo–O": 1.669}, "Hirshfeld_charge_e": -0.32}, {"part": "Cl", "count": 1, "distances_Å": {"Mo–Cl": 2.282}, "Hirshfeld_charge_e": -0.22}, {"part": "Cl", "count": 1, "distances_Å": {"Mo–Cl": 2.325}, "Hirshfeld_charge_e": -0.25}, {"part": "py", "count": 1, "distances_Å": {"Mo–N": 2.285}, "Hirshfeld_charge_e": 0.28}], "angles_degrees": {"Cl–Mo–Cl": [91], "Cl–Mo–N": [77, 168], "Cl–Mo–O": [102, 103, 122], "N–Mo–O": [84], "O–Mo–O": [110]}, "zero_point_energy_eV": 2.775, "atoms_Å": "Mo 0.000 0.000 0.000; O 1.579 -0.381 0.382; O -0.156 0.223 -1.646; Cl -0.207 2.124 0.808; Cl -1.786 -0.711 1.307; C -0.981 -2.616 -1.498; C -1.151 -3.958 -1.814; C -0.434 -4.913 -1.094; C 0.431 -4.487 -0.086; C 0.543 -3.124 0.167; N -0.154 -2.218 -0.526; H -1.512 -1.824 -2.031; H -1.836 -4.243 -2.616; H -0.546 -5.977 -1.317; H 1.017 -5.197 0.500; H 1.210 -2.732 0.938"}}, {"species": "MoO2Cl2(py)⁺", "spin": "doublet", "⟨S²⟩_in_ωB97M-V": 0.75, "starts_relaxed": {"by the learned potential": 26, "by DFT": 4}, "in_ωB97X-D3(BJ)": {"parts": [{"part": "Mo", "count": 1, "Hirshfeld_charge_e": 0.86, "Hirshfeld_spin": 0.8}, {"part": "O", "count": 1, "distances_Å": {"Mo–O": 1.948}, "Hirshfeld_charge_e": -0.2, "Hirshfeld_spin": 0.04}, {"part": "O", "count": 1, "distances_Å": {"Mo–O": 1.635}, "Hirshfeld_charge_e": -0.25, "Hirshfeld_spin": -0.03}, {"part": "Cl", "count": 1, "distances_Å": {"Mo–Cl": 2.219}, "Hirshfeld_charge_e": -0.08, "Hirshfeld_spin": 0.05}, {"part": "Cl", "count": 1, "distances_Å": {"Mo–Cl": 2.242}, "Hirshfeld_charge_e": -0.14, "Hirshfeld_spin": 0.11}, {"part": "py", "count": 1, "distances_Å": {"Mo–N": 2.923}, "Hirshfeld_charge_e": 0.81, "Hirshfeld_spin": 0.03}], "angles_degrees": {"Cl–Mo–Cl": [115], "Cl–Mo–N": [75, 127], "Cl–Mo–O": [95, 109, 111, 119], "N–Mo–O": [23, 102], "O–Mo–O": [105]}, "zero_point_energy_eV": 2.791, "atoms_Å": "Mo 0.000 0.000 0.000; O 1.442 -1.210 -0.500; O -0.913 0.136 -1.349; Cl 0.879 1.825 0.906; Cl -0.947 -1.421 1.453; C 0.700 -3.206 -1.416; C 0.619 -4.588 -1.376; C 1.211 -5.276 -0.314; C 1.875 -4.561 0.686; C 1.930 -3.180 0.610; N 1.341 -2.562 -0.427; H 0.276 -2.576 -2.200; H 0.096 -5.112 -2.178; H 1.158 -6.366 -0.267; H 2.352 -5.065 1.529; H 2.420 -2.530 1.335"}}, {"species": "MoO2Cl2(py)⁻", "spin": "doublet", "⟨S²⟩_in_ωB97M-V": 0.75, "starts_relaxed": {"by the learned potential": 26, "by DFT": 3}, "in_ωB97X-D3(BJ)": {"parts": [{"part": "Mo", "count": 1, "Hirshfeld_charge_e": 0.64, "Hirshfeld_spin": 0.74}, {"part": "O", "count": 2, "distances_Å": {"Mo–O": 1.713}, "Hirshfeld_charge_e": -0.47, "Hirshfeld_spin": 0.06}, {"part": "Cl", "count": 1, "distances_Å": {"Mo–Cl": 2.388}, "Hirshfeld_charge_e": -0.41, "Hirshfeld_spin": 0.05}, {"part": "Cl", "count": 1, "distances_Å": {"Mo–Cl": 2.393}, "Hirshfeld_charge_e": -0.38, "Hirshfeld_spin": 0.05}, {"part": "py", "count": 1, "distances_Å": {"Mo–N": 2.311}, "Hirshfeld_charge_e": 0.08, "Hirshfeld_spin": 0.04}], "angles_degrees": {"Cl–Mo–Cl": [93], "Cl–Mo–N": [82, 175], "Cl–Mo–O": [98, 99, 116, 117], "N–Mo–O": [84], "O–Mo–O": [123]}, "zero_point_energy_eV": 2.721, "atoms_Å": "Mo 0.000 0.000 0.000; O 1.609 -0.399 0.432; O -0.484 0.248 -1.627; Cl -0.010 2.278 0.716; Cl -1.697 -0.638 1.562; C -0.916 -2.628 -1.578; C -1.082 -3.973 -1.903; C -0.401 -4.932 -1.153; C 0.424 -4.507 -0.110; C 0.531 -3.141 0.143; N -0.129 -2.234 -0.578; H -1.403 -1.814 -2.125; H -1.735 -4.257 -2.732; H -0.511 -5.998 -1.378; H 0.981 -5.220 0.502; H 1.167 -2.731 0.932"}}], "notes_on_the_results": {"doubts": ["The singlet of MoOCl2(py) lies too close to its triplet to be sure of its spin.", "In ωB97M-V, MoOCl2(py)⁻ is a mixture of spins (⟨S²⟩ is 1.33, against 0.75 for a pure doublet), and no energy is corrected for that.", "In ωB97M-V, MoO2Cl(py)⁻ is a mixture of spins (⟨S²⟩ is 0.57, against 0.00 for a pure singlet), and no energy is corrected for that."]}, "run_times": ["ωB97X-D3(BJ) relaxations of a neutral species, with its vibrations, and its single points in four functionals and with spin–orbit coupling, and its ions at that structure, its Hartree–Fock orbitals and its dipole in small fields, in PySCF (16 atoms): 1,287 s on 16 vCPUs (AMD EPYC).", "search over the ions' shapes, conformers and spins, with the learned potential OrbMol-v2, 5 runs (5 to 16 atoms): 21 to 92 s each on 4 vCPUs (AMD EPYC).", "ωB97X-D3(BJ) relaxations of a cation, with its vibrations, and its single points in four functionals and with spin–orbit coupling, in PySCF (16 atoms): 1,147 s on 16 vCPUs (AMD EPYC).", "ωB97X-D3(BJ) relaxations of an anion, with its vibrations, and its single points in four functionals and with spin–orbit coupling, in PySCF (16 atoms): 2,115 s on 16 vCPUs (AMD EPYC).", "ωB97X-D3(BJ) relaxations of a cation, with a single point in ωB97M-V, in PySCF (16 atoms): 259 s on 8 vCPUs (AMD EPYC).", "ωB97X-D3(BJ) relaxations of an anion, with its vibrations, and its single points in four functionals and with spin–orbit coupling, in PySCF, 3 runs (15 to 16 atoms): 1,098 to 4,565 s each on 8 vCPUs (AMD EPYC, Intel Xeon).", "search over shapes, conformers and spins, with the learned potential OrbMol-v2, 2 runs (15 atoms): 58 to 81 s each on 4 vCPUs (AMD EPYC).", "ωB97X-D3(BJ) relaxations of a neutral species, with its vibrations, and its single points in four functionals and with spin–orbit coupling, and its ions at that structure, its Hartree–Fock orbitals and its dipole in small fields, in PySCF, 2 runs (15 atoms): 1,989 to 2,693 s each on 8 vCPUs (AMD EPYC).", "ωB97X-D3(BJ) relaxations of a cation, with its vibrations, and its single points in four functionals and with spin–orbit coupling, in PySCF, 2 runs (15 atoms): 1,230 to 1,288 s each on 8 vCPUs (AMD EPYC, Intel Xeon).", "ωB97X-D3(BJ) relaxations of a neutral species, with its vibrations, and its single points in four functionals and with spin–orbit coupling, and its ions at that structure, its Hartree–Fock orbitals and its dipole in small fields, in PySCF, 4 runs (1 to 11 atoms): 20 to 1,009 s each on 4 vCPUs (AMD EPYC).", "ωB97X-D3(BJ) relaxations of a cation, with its vibrations, and its single points in four functionals and with spin–orbit coupling, in PySCF, 4 runs (1 to 11 atoms): 7 to 1,861 s each on 4 vCPUs (AMD EPYC, Intel Xeon).", "ωB97X-D3(BJ) relaxations of an anion, with its vibrations, and its single points in four functionals and with spin–orbit coupling, in PySCF, 3 runs (1 to 5 atoms): 10 to 592 s each on 4 vCPUs (AMD EPYC).", "ωB97X-D3(BJ) relaxations of an anion, in PySCF (11 atoms): 216 s on 4 vCPUs (AMD EPYC)."]}